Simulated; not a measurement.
{"formula": "Mg2PtSn2", "space_group": "P-1", "property": "Mössbauer parameters", "of": {"nucleus": "119Sn"}, "method": {"name": "r²SCAN", "program": "dft", "known_error": "In our tests its isomer shifts missed 27 measured ones by 0.12 mm/s on average, and its splittings were typically a quarter off, and too large for tin(II)."}, "notes": ["The parameters are for atoms at rest. Velocities are for the γ ray of 23.87 keV. The splitting has the sign of eQVzz, for the excited level's tabulated quadrupole moment Q of −132 mb (Stone, IAEA, INDC(NDS)-0833, 2021). A site's number counts its element's sites in the structure's order.", "The isomer shift is against CaSnO₃ or SnO₂, from the density at the nucleus by a straight line that is fitted to the measured shifts of 27 sites. How well it ranks similar crystals hasn't been tested.", "Spin–orbit coupling is left out, which can move the gradients at and beside Pt and Sn. In our tests it moved some heavy elements' by next to nothing, and Bi's in Bi₂Se₃ by over half.", "The remaining notes are on the crystal's structure and ground state.", "The crystal's structure is within 0.1 Å of space group C2/m.", "r²SCAN puts grey tin, the reference for Sn, about 0.1 eV per atom too far below white tin, the metal (against the real difference in Mehl et al., arXiv:2010.07168). So a metal's formation energy can be about 0.1 eV too high for each Sn atom, as our fit to measured intermetallics also finds, with a wide scatter. That changes its energy above the hull only where elemental Sn is a competing phase."], "values": {"sites": {"Sn1": {"isomer_shift_mm_per_s": 1.86, "quadrupole_splitting_mm_per_s": -1.09, "Vzz_1e21_V_per_m2": 12.9, "asymmetry": 0.34, "Vzz_axis": "at 77° to its shortest bond (to Pt)"}, "Sn2": {"isomer_shift_mm_per_s": 2.02, "quadrupole_splitting_mm_per_s": 0.92, "Vzz_1e21_V_per_m2": -11.1, "asymmetry": 0.1, "Vzz_axis": "at 32° to its shortest bond (to Pt)"}}, "mean_isomer_shift_mm_per_s": 1.94}, "structure": {"cell": {"a": 4.21, "b": 5.307, "c": 10.962, "alpha": 89.9, "beta": 79.14, "gamma": 66.6}, "sites": [["Mg", "2i", 0.0318, 0.2787, 0.1521], ["Mg", "2i", 0.3296, 0.1458, 0.6989], ["Pt", "2i", 0.3762, 0.4272, 0.3168], ["Sn", "2i", 0.1127, 0.7279, 0.5479], ["Sn", "2i", 0.3463, 0.6966, 0.1045]], "relaxed_in": "r²SCAN", "starting_structure": "a guess, made by putting other elements into a known structure and scaling its cell"}, "ground_state": {"method": "r²SCAN", "program": "dft", "energy_above_hull_meV_per_atom": 81, "magnetic_order": "none"}, "notes_on_the_results": {"notes": ["By Löwdin's projections, Sn1's valence shell holds 1.53 s and 3.07 p electrons, of which the p orbital along the axis of Vzz holds 0.87 electrons, and the two across it 1.10 each on average; Sn2's valence shell holds 1.64 s and 3.55 p electrons, of which the p orbital along the axis of Vzz holds 1.29 electrons, and the two across it 1.13 each on average. These counts move charge from anions to cations, so they compare only between sites with like neighbours, and to about 0.03 electron. In our tests such counts followed large changes of a gradient, but not always those of about 10%. In a few test crystals an s electron was worth about +3.6 mm/s of shift, and a p electron −0.4."]}, "run_times": {"this_property": ["r²SCAN single point with electric field gradients, 2 runs (10 atoms): 23 s (900 k-points) and 49 s (1,920 k-points) on 16 vCPUs (AMD EPYC).", "r²SCAN single point (10 atoms, 440 k-points): 22 s on 16 vCPUs (AMD EPYC).", "Together these used 25 vCPU-minutes."]}}